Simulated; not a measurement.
{"material": "amorphous Ca₂Y₂O₅ on GaN", "family": "amorphous insulators on GaN and silicon carbide", "design": {"channel": "GaN", "host": "Y", "guest": "Ca", "share": 0.5, "nitrogen": 0}, "what": "one periodic stack of amorphous Ca₂Y₂O₅ and GaN(0001), with two interfaces", "formula": "Ca24Ga120Y24H18N120O69", "method": "Quenched from the melt with the learned potential PET-MAD, and partly relaxed in r²SCAN with the channel's inner planes held. The barriers use this stack's line-up, HSE06 edges for the channel, and dielectric-dependent PBE0 edges for the vibrating glass. The channel is two mirrored halves, whose backs are capped with hydrogen and face each other across a gap.", "check_against_measurements": {"summary": "Barriers for holes were compared with 18 photoemission values from three groups, mostly of simple oxides on GaN. A change of insulator within one group's values was 0.63 eV off, against 1.03 eV for predicting no change, but among the metal oxides alone it was hardly better than predicting no change. Barriers for electrons failed the same check (1.6 eV off, no better than no change), and oxynitrides, the interface's own dipole and the other properties are unchecked.", "properties": {"barrier for holes": {"bar": "missed, with an error in a change of 0.63 eV, where 0.5 was allowed and predicting no change gives 1.03", "least_change_taken_as_resolved": "0.65 eV"}}, "failed": {"barrier for electrons": "an error in a change of 1.63 eV, against a bar of 0.50 and 1.60 for predicting no change"}}, "known_limit": "Against 12 measured cases on GaN and SiC, ten of this method's conduction edges were within about 0.8 eV, as often high as low. MgO's was about 3 eV too low, and that of an oxide of Al and Ti 1.5 eV too high. So a change in the barrier for electrons between insulators was no better than predicting none.", "caveats": ["By our own rule, a cell is partly crystallised if its cations' strongest Bragg peak is over half a perfect crystal's. Glassy ones have 0.15 to 0.4 of it, and some lie between.", "The hybrid's gaps of these glasses can miss those of real films by about 2 eV either way. Silica's is 9.9 eV against a measured 8.9 (Afanas'ev and Stesmans, 2000), and MgO's barriers on GaN are 2.3 eV for holes and 0.1 for electrons, against a measured 1.2 and 2.8 (Supardan and colleagues, 2019)."], "quench_ps": 13.8, "partly_crystallised": false, "strongest_bragg_peak_of_the_cations": 0.373, "barriers_ev": {"electrons": 1.746, "holes": 0.429}, "r2scan_gap_at_one_k_point_ev": 1.883, "largest_force_left_ev_angstrom": 0.057, "structure_from_learned_potential": {"lattice_angstrom": [[9.567, 5.524, 0.0], [-9.567, 5.524, 0.0], [0.0, 0.0, 50.266]], "sites_fractional": [["Ga", 0.9936, 0.4889, 0.5594], ["Ga", 0.1692, 0.8394, 0.5617], ["Ga", 0.9968, 0.999, 0.56], ["Ga", 0.1755, 0.3301, 0.558], ["Ga", 0.3154, 0.6577, 0.5613], ["Ga", 0.3346, 0.1655, 0.5586], ["Ga", 0.5082, 0.5222, 0.558], ["Ga", 0.6656, 0.8316, 0.551], ["Ga", 0.5108, 0.9996, 0.5608], ["Ga", 0.6599, 0.34, 0.5589], ["Ga", 0.8455, 0.6651, 0.5578], ["Ga", 0.8358, 0.176, 0.55], ["N", 0.1566, 0.6649, 0.5471], ["N", 0.3437, 0.0006, 0.5468], ["N", 0.1643, 0.1594, 0.5454], ["N", 0.3336, 0.5057, 0.5454], ["N", 0.4934, 0.8251, 0.5468], ["N", 0.4957, 0.3433, 0.5457], ["N", 0.6806, 0.6734, 0.544], ["N", 0.8307, 0.0031, 0.5449], ["N", 0.6657, 0.172, 0.5455], ["N", 0.8317, 0.4933, 0.5446], ["N", 0.0045, 0.8389, 0.5458], ["N", 0.0098, 0.3327, 0.5438], ["Ga", 0.165, 0.667, 0.5078], ["Ga", 0.3337, 0.9995, 0.5077], ["Ga", 0.1666, 0.1656, 0.5068], ["Ga", 0.3335, 0.5013, 0.5068], ["Ga", 0.4959, 0.8319, 0.5065], ["Ga", 0.4988, 0.3344, 0.507], ["Ga", 0.6683, 0.6648, 0.5053], ["Ga", 0.8354, 0.0003, 0.5049], ["Ga", 0.6635, 0.1673, 0.506], ["Ga", 0.8333, 0.4987, 0.5065], ["Ga", 0.0016, 0.8343, 0.5072], ["Ga", 0.004, 0.3364, 0.5052], ["N", 0.0, 0.5, 0.4938], ["N", 0.1667, 0.8333, 0.4938], ["N", 0.0, 0.0, 0.4938], ["N", 0.1667, 0.3333, 0.4938], ["N", 0.3333, 0.6667, 0.4938], ["N", 0.3333, 0.1667, 0.4938], ["N", 0.5, 0.5, 0.4938], ["N", 0.6667, 0.8333, 0.4938], ["N", 0.5, 0.0, 0.4938], ["N", 0.6667, 0.3333, 0.4938], ["N", 0.8333, 0.6667, 0.4938], ["N", 0.8333, 0.1667, 0.4938], ["Ga", 0.0, 0.5, 0.4548], ["Ga", 0.1667, 0.8333, 0.4548], ["Ga", 0.0, 0.0, 0.4548], ["Ga", 0.1667, 0.3333, 0.4548], ["Ga", 0.3333, 0.6667, 0.4548], ["Ga", 0.3333, 0.1667, 0.4548], ["Ga", 0.5, 0.5, 0.4548], ["Ga", 0.6667, 0.8333, 0.4548], ["Ga", 0.5, 0.0, 0.4548], ["Ga", 0.6667, 0.3333, 0.4548], ["Ga", 0.8333, 0.6667, 0.4548], ["Ga", 0.8333, 0.1667, 0.4548], ["N", 0.1667, 0.6667, 0.4421], ["N", 0.3333, 1.0, 0.4421], ["N", 0.1667, 0.1667, 0.4421], ["N", 0.3333, 0.5, 0.4421], ["N", 0.5, 0.8333, 0.4421], ["N", 0.5, 0.3333, 0.4421], ["N", 0.6667, 0.6667, 0.4421], ["N", 0.8333, 1.0, 0.4421], ["N", 0.6667, 0.1667, 0.4421], ["N", 0.8333, 0.5, 0.4421], ["N", 0.0, 0.8333, 0.4421], ["N", 1.0, 0.3333, 0.4421], ["Ga", 0.1667, 0.6667, 0.4032], ["Ga", 0.3333, 1.0, 0.4032], ["Ga", 0.1667, 0.1667, 0.4032], ["Ga", 0.3333, 0.5, 0.4032], ["Ga", 0.5, 0.8333, 0.4032], ["Ga", 0.5, 0.3333, 0.4032], ["Ga", 0.6667, 0.6667, 0.4032], ["Ga", 0.8333, 1.0, 0.4032], ["Ga", 0.6667, 0.1667, 0.4032], ["Ga", 0.8333, 0.5, 0.4032], ["Ga", 0.0, 0.8333, 0.4032], ["Ga", 1.0, 0.3333, 0.4032], ["N", 0.0, 0.5, 0.3904], ["N", 0.1667, 0.8333, 0.3904], ["N", 0.0, 0.0, 0.3904], ["N", 0.1667, 0.3333, 0.3904], ["N", 0.3333, 0.6667, 0.3904], ["N", 0.3333, 0.1667, 0.3904], ["N", 0.5, 0.5, 0.3904], ["N", 0.6667, 0.8333, 0.3904], ["N", 0.5, 0.0, 0.3904], ["N", 0.6667, 0.3333, 0.3904], ["N", 0.8333, 0.6667, 0.3904], ["N", 0.8333, 0.1667, 0.3904], ["Ga", 0.0, 0.5, 0.3515], ["Ga", 0.1667, 0.8333, 0.3515], ["Ga", 0.0, 0.0, 0.3515], ["Ga", 0.1667, 0.3333, 0.3515], ["Ga", 0.3333, 0.6667, 0.3515], ["Ga", 0.3333, 0.1667, 0.3515], ["Ga", 0.5, 0.5, 0.3515], ["Ga", 0.6667, 0.8333, 0.3515], ["Ga", 0.5, 0.0, 0.3515], ["Ga", 0.6667, 0.3333, 0.3515], ["Ga", 0.8333, 0.6667, 0.3515], ["Ga", 0.8333, 0.1667, 0.3515], ["N", 0.1667, 0.6667, 0.3388], ["N", 0.3333, 1.0, 0.3388], ["N", 0.1667, 0.1667, 0.3388], ["N", 0.3333, 0.5, 0.3388], ["N", 0.5, 0.8333, 0.3388], ["N", 0.5, 0.3333, 0.3388], ["N", 0.6667, 0.6667, 0.3388], ["N", 0.8333, 1.0, 0.3388], ["N", 0.6667, 0.1667, 0.3388], ["N", 0.8333, 0.5, 0.3388], ["N", 0.0, 0.8333, 0.3388], ["N", 1.0, 0.3333, 0.3388], ["H", 0.3333, 1.0, 0.3185], ["H", 0.1667, 0.1667, 0.3185], ["H", 0.3333, 0.5, 0.3185], ["H", 0.5, 0.8333, 0.3185], ["H", 0.6667, 0.6667, 0.3185], ["H", 0.6667, 0.1667, 0.3185], ["H", 0.8333, 0.5, 0.3185], ["H", 0.0, 0.8333, 0.3185], ["H", 1.0, 0.3333, 0.3185], ["Ga", 0.0023, 0.5049, 0.9994], ["Ga", 0.1669, 0.8318, 0.0075], ["Ga", 0.0065, 0.9964, 0.001], ["Ga", 0.1668, 0.3328, 0.0004], ["Ga", 0.3379, 0.6662, 0.0001], ["Ga", 0.3376, 0.1658, 0.997], ["Ga", 0.4974, 0.4928, 0.9975], ["Ga", 0.6684, 0.8319, 0.9962], ["Ga", 0.5052, 0.9982, 0.9985], ["Ga", 0.6747, 0.3334, 0.9984], ["Ga", 0.8294, 0.6603, 0.9999], ["Ga", 0.8351, 0.1673, 0.0072], ["N", 0.1712, 0.6668, 0.0138], ["N", 0.3365, 0.9997, 0.0122], ["N", 0.1714, 0.1667, 0.0124], ["N", 0.3331, 0.4971, 0.0129], ["N", 0.5063, 0.8335, 0.0122], ["N", 0.504, 0.3295, 0.0113], ["N", 0.6635, 0.6653, 0.0116], ["N", 0.8361, 0.9979, 0.0115], ["N", 0.6671, 0.1646, 0.0136], ["N", 0.8357, 0.499, 0.0134], ["N", 0.9975, 0.8271, 0.0143], ["N", 0.001, 0.3365, 0.0133], ["Ga", 0.1675, 0.6649, 0.0526], ["Ga", 0.336, 0.0027, 0.0518], ["Ga", 0.1686, 0.1674, 0.0512], ["Ga", 0.3344, 0.4998, 0.0514], ["Ga", 0.5015, 0.8335, 0.0509], ["Ga", 0.5007, 0.3335, 0.0504], ["Ga", 0.6652, 0.6661, 0.0506], ["Ga", 0.8326, 0.997, 0.0519], ["Ga", 0.6649, 0.167, 0.0523], ["Ga", 0.8332, 0.4996, 0.0515], ["Ga", 0.9978, 0.8317, 0.0529], ["Ga", 0.0021, 0.3357, 0.0525], ["N", 0.0, 0.5, 0.0644], ["N", 0.1667, 0.8333, 0.0644], ["N", 0.0, 0.0, 0.0644], ["N", 0.1667, 0.3333, 0.0644], ["N", 0.3333, 0.6667, 0.0644], ["N", 0.3333, 0.1667, 0.0644], ["N", 0.5, 0.5, 0.0644], ["N", 0.6667, 0.8333, 0.0644], ["N", 0.5, 0.0, 0.0644], ["N", 0.6667, 0.3333, 0.0644], ["N", 0.8333, 0.6667, 0.0644], ["N", 0.8333, 0.1667, 0.0644], ["Ga", 0.0, 0.5, 0.1033], ["Ga", 0.1667, 0.8333, 0.1033], ["Ga", 0.0, 0.0, 0.1033], ["Ga", 0.1667, 0.3333, 0.1033], ["Ga", 0.3333, 0.6667, 0.1033], ["Ga", 0.3333, 0.1667, 0.1033], ["Ga", 0.5, 0.5, 0.1033], ["Ga", 0.6667, 0.8333, 0.1033], ["Ga", 0.5, 0.0, 0.1033], ["Ga", 0.6667, 0.3333, 0.1033], ["Ga", 0.8333, 0.6667, 0.1033], ["Ga", 0.8333, 0.1667, 0.1033], ["N", 0.1667, 0.6667, 0.1161], ["N", 0.3333, 1.0, 0.1161], ["N", 0.1667, 0.1667, 0.1161], ["N", 0.3333, 0.5, 0.1161], ["N", 0.5, 0.8333, 0.1161], ["N", 0.5, 0.3333, 0.1161], ["N", 0.6667, 0.6667, 0.1161], ["N", 0.8333, 1.0, 0.1161], ["N", 0.6667, 0.1667, 0.1161], ["N", 0.8333, 0.5, 0.1161], ["N", 0.0, 0.8333, 0.1161], ["N", 1.0, 0.3333, 0.1161], ["Ga", 0.1667, 0.6667, 0.155], ["Ga", 0.3333, 1.0, 0.155], ["Ga", 0.1667, 0.1667, 0.155], ["Ga", 0.3333, 0.5, 0.155], ["Ga", 0.5, 0.8333, 0.155], ["Ga", 0.5, 0.3333, 0.155], ["Ga", 0.6667, 0.6667, 0.155], ["Ga", 0.8333, 1.0, 0.155], ["Ga", 0.6667, 0.1667, 0.155], ["Ga", 0.8333, 0.5, 0.155], ["Ga", 0.0, 0.8333, 0.155], ["Ga", 1.0, 0.3333, 0.155], ["N", 0.0, 0.5, 0.1677], ["N", 0.1667, 0.8333, 0.1677], ["N", 0.0, 0.0, 0.1677], ["N", 0.1667, 0.3333, 0.1677], ["N", 0.3333, 0.6667, 0.1677], ["N", 0.3333, 0.1667, 0.1677], ["N", 0.5, 0.5, 0.1677], ["N", 0.6667, 0.8333, 0.1677], ["N", 0.5, 0.0, 0.1677], ["N", 0.6667, 0.3333, 0.1677], ["N", 0.8333, 0.6667, 0.1677], ["N", 0.8333, 0.1667, 0.1677], ["Ga", 0.0, 0.5, 0.2067], ["Ga", 0.1667, 0.8333, 0.2067], ["Ga", 0.0, 0.0, 0.2067], ["Ga", 0.1667, 0.3333, 0.2067], ["Ga", 0.3333, 0.6667, 0.2067], ["Ga", 0.3333, 0.1667, 0.2067], ["Ga", 0.5, 0.5, 0.2067], ["Ga", 0.6667, 0.8333, 0.2067], ["Ga", 0.5, 0.0, 0.2067], ["Ga", 0.6667, 0.3333, 0.2067], ["Ga", 0.8333, 0.6667, 0.2067], ["Ga", 0.8333, 0.1667, 0.2067], ["N", 0.1667, 0.6667, 0.2194], ["N", 0.3333, 1.0, 0.2194], ["N", 0.1667, 0.1667, 0.2194], ["N", 0.3333, 0.5, 0.2194], ["N", 0.5, 0.8333, 0.2194], ["N", 0.5, 0.3333, 0.2194], ["N", 0.6667, 0.6667, 0.2194], ["N", 0.8333, 1.0, 0.2194], ["N", 0.6667, 0.1667, 0.2194], ["N", 0.8333, 0.5, 0.2194], ["N", 0.0, 0.8333, 0.2194], ["N", 1.0, 0.3333, 0.2194], ["H", 0.3333, 1.0, 0.2397], ["H", 0.1667, 0.1667, 0.2397], ["H", 0.3333, 0.5, 0.2397], ["H", 0.5, 0.8333, 0.2397], ["H", 0.6667, 0.6667, 0.2397], ["H", 0.6667, 0.1667, 0.2397], ["H", 0.8333, 0.5, 0.2397], ["H", 0.0, 0.8333, 0.2397], ["H", 1.0, 0.3333, 0.2397], ["O", 0.2123, 0.334, 0.5935], ["Y", 0.9157, 0.3295, 0.6729], ["O", 0.1921, 0.4027, 0.7796], ["O", 0.5792, 0.9985, 0.595], ["O", 0.994, 0.4535, 0.9118], ["O", 0.6592, 0.396, 0.9078], ["Y", 0.1788, 0.7759, 0.6337], ["Ca", 0.7433, 0.0386, 0.8437], ["O", 0.7405, 0.5711, 0.6467], ["Ca", 0.8428, 0.7817, 0.6196], ["O", 0.4251, 0.2699, 0.6472], ["O", 0.2359, 0.7073, 0.8626], ["Ca", 0.4072, 0.9688, 0.8716], ["O", 0.158, 0.109, 0.679], ["O", 0.3405, 0.6687, 0.964], ["O", 0.3218, 0.3542, 0.7248], ["O", 0.9441, 0.0111, 0.8501], ["Ca", 0.5266, 0.1926, 0.9386], ["O", 0.7187, 0.8918, 0.6411], ["Y", 0.44, 0.3705, 0.8923], ["Y", 0.2511, 0.391, 0.8252], ["O", 0.7804, 0.0473, 0.7985], ["Y", 0.1531, 0.3739, 0.7357], ["Ca", 0.4275, 0.6579, 0.8712], ["O", 0.2828, 0.6351, 0.7361], ["Ca", 0.653, 0.1694, 0.7197], ["Y", 0.5085, 0.6461, 0.9388], ["O", 0.4563, 0.9204, 0.7044], ["Y", 0.1606, 0.4904, 0.9385], ["O", 0.942, 0.046, 0.9195], ["O", 0.4374, 0.7427, 0.66], ["Ca", 0.3589, 0.8943, 0.7454], ["O", 0.0292, 0.5385, 0.6434], ["O", 0.222, 0.2867, 0.9063], ["O", 0.0941, 0.363, 0.8545], ["O", 0.5226, 0.0171, 0.9102], ["O", 0.6305, 0.345, 0.5946], ["O", 0.9514, 0.9939, 0.5955], ["O", 0.0326, 0.8505, 0.6452], ["O", 0.3405, 0.6461, 0.9137], ["Y", 0.0137, 0.1693, 0.8807], ["Y", 0.285, 0.0051, 0.6863], ["Ca", 0.8251, 0.0931, 0.615], ["O", 0.0286, 0.9718, 0.9661], ["Y", 0.0457, 0.518, 0.8709], ["O", 0.9153, 0.7052, 0.9123], ["Y", 0.852, 0.5093, 0.9366], ["O", 0.2156, 0.1873, 0.8122], ["Ca", 0.1505, 0.0578, 0.6209], ["O", 0.8076, 0.4177, 0.6969], ["O", 0.8629, 0.8125, 0.7076], ["O", 0.3396, 0.1706, 0.5947], ["O", 0.7777, 0.1117, 0.6886], ["O", 0.1821, 0.8771, 0.597], ["Ca", 0.3893, 0.2092, 0.7409], ["Ca", 0.5028, 0.1393, 0.6184], ["O", 0.2217, 0.9863, 0.7312], ["O", 0.9949, 0.2311, 0.6424], ["Y", 0.3436, 0.7947, 0.8245], ["Ca", 0.3665, 0.8461, 0.9363], ["O", 0.5368, 0.506, 0.6894], ["Ca", 0.651, 0.6404, 0.7238], ["O", 0.9562, 0.4031, 0.5925], ["Y", 0.8751, 0.8343, 0.9384], ["O", 0.824, 0.6548, 0.9641], ["O", 0.715, 0.262, 0.6448], ["O", 0.1299, 0.3153, 0.9645], ["O", 0.4693, 0.4738, 0.9618], ["Ca", 0.5714, 0.6412, 0.6563], ["O", 0.2802, 0.6545, 0.5981], ["Y", 0.282, 0.6697, 0.6933], ["O", 0.9637, 0.9176, 0.7811], ["Y", 0.1442, 0.4382, 0.6215], ["O", 0.5387, 0.5996, 0.5929], ["O", 0.3717, 0.6127, 0.8173], ["O", 0.576, 0.6153, 0.8992], ["Y", 0.4249, 0.3828, 0.6117], ["O", 0.4805, 0.1975, 0.7008], ["O", 0.4463, 0.191, 0.8773], ["Ca", 0.7655, 0.6114, 0.8808], ["O", 0.6112, 0.1657, 0.8359], ["O", 0.014, 0.1472, 0.7418], ["O", 0.5301, 0.1305, 0.7565], ["O", 0.6838, 0.838, 0.9582], ["O", 0.8724, 0.6447, 0.5926], ["Y", 0.3008, 0.337, 0.6797], ["O", 0.8427, 0.4838, 0.8599], ["Ca", 0.4965, 0.7728, 0.6127], ["Y", 0.1548, 0.1644, 0.9427], ["Y", 0.387, 0.6268, 0.7735], ["O", 0.3813, 0.9667, 0.6484], ["O", 0.5209, 0.0091, 0.963], ["Y", 0.5698, 0.9663, 0.6677], ["O", 0.711, 0.3293, 0.9633], ["Ca", 0.7308, 0.0554, 0.9246], ["O", 0.4268, 0.8407, 0.7832], ["O", 0.0293, 0.5376, 0.964], ["Y", 0.0144, 0.9547, 0.7385], ["O", 0.3408, 0.4674, 0.642], ["O", 0.2885, 0.962, 0.8306], ["Ca", 0.597, 0.0763, 0.7937], ["O", 0.5253, 0.8673, 0.8497], ["O", 0.1418, 0.4255, 0.6918], ["O", 0.1629, 0.7655, 0.6834], ["O", 0.8097, 0.1637, 0.8835], ["O", 0.331, 0.1515, 0.9604], ["Ca", 0.7401, 0.835, 0.792], ["Y", 0.6904, 0.2734, 0.8742], ["Ca", 0.9296, 0.6765, 0.6795], ["O", 0.4209, 0.4191, 0.8523], ["Ca", 0.9204, 0.0172, 0.6758], ["O", 0.5969, 0.6755, 0.7634], ["Y", 0.617, 0.3666, 0.6731], ["Ca", 0.415, 0.2017, 0.8332], ["Y", 0.8255, 0.4643, 0.6179], ["Ca", 0.0877, 0.9658, 0.823], ["Ca", 0.0119, 0.1554, 0.7871]]}, "structure_after_r2scan": {"lattice_angstrom": [[9.567, 5.524, 0.0], [-9.567, 5.524, 0.0], [0.0, 0.0, 50.266]], "sites_fractional": [["Ga", 0.992, 0.4888, 0.5596], ["Ga", 0.1675, 0.8391, 0.5619], ["Ga", 0.9942, 0.9986, 0.56], ["Ga", 0.1735, 0.3297, 0.5583], ["Ga", 0.3138, 0.6569, 0.5612], ["Ga", 0.3332, 0.1656, 0.5586], ["Ga", 0.5074, 0.5221, 0.5582], ["Ga", 0.6643, 0.8315, 0.5518], ["Ga", 0.5089, 0.9992, 0.5608], ["Ga", 0.6586, 0.3395, 0.559], ["Ga", 0.8439, 0.6652, 0.5581], ["Ga", 0.8352, 0.1767, 0.5508], ["N", 0.1553, 0.6649, 0.547], ["N", 0.342, 0.0006, 0.5468], ["N", 0.1628, 0.1595, 0.5455], ["N", 0.3326, 0.5048, 0.5455], ["N", 0.492, 0.825, 0.5467], ["N", 0.4946, 0.3433, 0.5457], ["N", 0.6791, 0.6734, 0.5442], ["N", 0.8292, 0.0034, 0.5449], ["N", 0.6647, 0.1717, 0.5456], ["N", 0.8307, 0.4937, 0.5447], ["N", 0.003, 0.8387, 0.5459], ["N", 0.0089, 0.3334, 0.5439], ["Ga", 0.1646, 0.6671, 0.5079], ["Ga", 0.3336, 0.9995, 0.5079], ["Ga", 0.1664, 0.1656, 0.507], ["Ga", 0.3332, 0.5011, 0.507], ["Ga", 0.4958, 0.8318, 0.5068], ["Ga", 0.4986, 0.3345, 0.5071], ["Ga", 0.6684, 0.6651, 0.5056], ["Ga", 0.835, 0.0004, 0.5053], ["Ga", 0.6636, 0.1674, 0.5063], ["Ga", 0.8332, 0.4989, 0.5067], ["Ga", 0.0014, 0.8343, 0.5074], ["Ga", 0.0039, 0.3362, 0.5055], ["N", 0.0, 0.5, 0.4938], ["N", 0.1667, 0.8333, 0.4938], ["N", 0.0, 0.0, 0.4938], ["N", 0.1667, 0.3333, 0.4938], ["N", 0.3333, 0.6667, 0.4938], ["N", 0.3333, 0.1667, 0.4938], ["N", 0.5, 0.5, 0.4938], ["N", 0.6667, 0.8333, 0.4938], ["N", 0.5, 0.0, 0.4938], ["N", 0.6667, 0.3333, 0.4938], ["N", 0.8333, 0.6667, 0.4938], ["N", 0.8333, 0.1667, 0.4938], ["Ga", 0.0, 0.5, 0.4548], ["Ga", 0.1667, 0.8333, 0.4548], ["Ga", 0.0, 0.0, 0.4548], ["Ga", 0.1667, 0.3333, 0.4548], ["Ga", 0.3333, 0.6667, 0.4548], ["Ga", 0.3333, 0.1667, 0.4548], ["Ga", 0.5, 0.5, 0.4548], ["Ga", 0.6667, 0.8333, 0.4548], ["Ga", 0.5, 0.0, 0.4548], ["Ga", 0.6667, 0.3333, 0.4548], ["Ga", 0.8333, 0.6667, 0.4548], ["Ga", 0.8333, 0.1667, 0.4548], ["N", 0.1667, 0.6667, 0.4421], ["N", 0.3333, 1.0, 0.4421], ["N", 0.1667, 0.1667, 0.4421], ["N", 0.3333, 0.5, 0.4421], ["N", 0.5, 0.8333, 0.4421], ["N", 0.5, 0.3333, 0.4421], ["N", 0.6667, 0.6667, 0.4421], ["N", 0.8333, 1.0, 0.4421], ["N", 0.6667, 0.1667, 0.4421], ["N", 0.8333, 0.5, 0.4421], ["N", 0.0, 0.8333, 0.4421], ["N", 1.0, 0.3333, 0.4421], ["Ga", 0.1667, 0.6667, 0.4032], ["Ga", 0.3333, 1.0, 0.4032], ["Ga", 0.1667, 0.1667, 0.4032], ["Ga", 0.3333, 0.5, 0.4032], ["Ga", 0.5, 0.8333, 0.4032], ["Ga", 0.5, 0.3333, 0.4032], ["Ga", 0.6667, 0.6667, 0.4032], ["Ga", 0.8333, 1.0, 0.4032], ["Ga", 0.6667, 0.1667, 0.4032], ["Ga", 0.8333, 0.5, 0.4032], ["Ga", 0.0, 0.8333, 0.4032], ["Ga", 1.0, 0.3333, 0.4032], ["N", 0.0, 0.5, 0.3904], ["N", 0.1667, 0.8333, 0.3904], ["N", 0.0, 0.0, 0.3904], ["N", 0.1667, 0.3333, 0.3904], ["N", 0.3333, 0.6667, 0.3904], ["N", 0.3333, 0.1667, 0.3904], ["N", 0.5, 0.5, 0.3904], ["N", 0.6667, 0.8333, 0.3904], ["N", 0.5, 0.0, 0.3904], ["N", 0.6667, 0.3333, 0.3904], ["N", 0.8333, 0.6667, 0.3904], ["N", 0.8333, 0.1667, 0.3904], ["Ga", 0.0, 0.5, 0.3515], ["Ga", 0.1667, 0.8333, 0.3515], ["Ga", 0.0, 0.0, 0.3515], ["Ga", 0.1667, 0.3333, 0.3515], ["Ga", 0.3333, 0.6667, 0.3515], ["Ga", 0.3333, 0.1667, 0.3515], ["Ga", 0.5, 0.5, 0.3515], ["Ga", 0.6667, 0.8333, 0.3515], ["Ga", 0.5, 0.0, 0.3515], ["Ga", 0.6667, 0.3333, 0.3515], ["Ga", 0.8333, 0.6667, 0.3515], ["Ga", 0.8333, 0.1667, 0.3515], ["N", 0.1667, 0.6667, 0.3388], ["N", 0.3333, 1.0, 0.3388], ["N", 0.1667, 0.1667, 0.3388], ["N", 0.3333, 0.5, 0.3388], ["N", 0.5, 0.8333, 0.3388], ["N", 0.5, 0.3333, 0.3388], ["N", 0.6667, 0.6667, 0.3388], ["N", 0.8333, 1.0, 0.3388], ["N", 0.6667, 0.1667, 0.3388], ["N", 0.8333, 0.5, 0.3388], ["N", 0.0, 0.8333, 0.3388], ["N", 1.0, 0.3333, 0.3388], ["H", 0.3333, 1.0, 0.3185], ["H", 0.1667, 0.1667, 0.3185], ["H", 0.3333, 0.5, 0.3185], ["H", 0.5, 0.8333, 0.3185], ["H", 0.6667, 0.6667, 0.3185], ["H", 0.6667, 0.1667, 0.3185], ["H", 0.8333, 0.5, 0.3185], ["H", 0.0, 0.8333, 0.3185], ["H", 1.0, 0.3333, 0.3185], ["Ga", 0.0004, 0.5055, 0.9991], ["Ga", 0.1652, 0.8319, 0.0071], ["Ga", 0.0044, 0.996, 0.0007], ["Ga", 0.1648, 0.3337, 0.0004], ["Ga", 0.3357, 0.6659, 0.0002], ["Ga", 0.3348, 0.1657, 0.997], ["Ga", 0.4955, 0.4929, 0.9975], ["Ga", 0.6654, 0.8307, 0.9963], ["Ga", 0.5045, 0.9989, 0.9985], ["Ga", 0.6732, 0.3338, 0.9983], ["Ga", 0.8279, 0.6608, 0.9997], ["Ga", 0.8342, 0.1681, 0.0065], ["N", 0.1695, 0.667, 0.0137], ["N", 0.3352, 1.0, 0.0121], ["N", 0.1691, 0.167, 0.0123], ["N", 0.3317, 0.4972, 0.0129], ["N", 0.5044, 0.8335, 0.0122], ["N", 0.5023, 0.3297, 0.0113], ["N", 0.6619, 0.6651, 0.0116], ["N", 0.8341, 0.9978, 0.0113], ["N", 0.6665, 0.1654, 0.0135], ["N", 0.8342, 0.4996, 0.0133], ["N", 0.9962, 0.8275, 0.0142], ["N", 0.9995, 0.3373, 0.0133], ["Ga", 0.1672, 0.665, 0.0524], ["Ga", 0.3358, 0.0026, 0.0516], ["Ga", 0.1683, 0.1675, 0.0511], ["Ga", 0.3341, 0.4998, 0.0513], ["Ga", 0.5013, 0.8335, 0.0508], ["Ga", 0.5005, 0.3335, 0.0503], ["Ga", 0.6649, 0.6661, 0.0505], ["Ga", 0.8323, 0.9972, 0.0516], ["Ga", 0.6649, 0.1671, 0.0521], ["Ga", 0.833, 0.4998, 0.0514], ["Ga", 0.9976, 0.8317, 0.0527], ["Ga", 0.0017, 0.3357, 0.0522], ["N", 0.0, 0.5, 0.0644], ["N", 0.1667, 0.8333, 0.0644], ["N", 0.0, 0.0, 0.0644], ["N", 0.1667, 0.3333, 0.0644], ["N", 0.3333, 0.6667, 0.0644], ["N", 0.3333, 0.1667, 0.0644], ["N", 0.5, 0.5, 0.0644], ["N", 0.6667, 0.8333, 0.0644], ["N", 0.5, 0.0, 0.0644], ["N", 0.6667, 0.3333, 0.0644], ["N", 0.8333, 0.6667, 0.0644], ["N", 0.8333, 0.1667, 0.0644], ["Ga", 0.0, 0.5, 0.1033], ["Ga", 0.1667, 0.8333, 0.1033], ["Ga", 0.0, 0.0, 0.1033], ["Ga", 0.1667, 0.3333, 0.1033], ["Ga", 0.3333, 0.6667, 0.1033], ["Ga", 0.3333, 0.1667, 0.1033], ["Ga", 0.5, 0.5, 0.1033], ["Ga", 0.6667, 0.8333, 0.1033], ["Ga", 0.5, 0.0, 0.1033], ["Ga", 0.6667, 0.3333, 0.1033], ["Ga", 0.8333, 0.6667, 0.1033], ["Ga", 0.8333, 0.1667, 0.1033], ["N", 0.1667, 0.6667, 0.1161], ["N", 0.3333, 1.0, 0.1161], ["N", 0.1667, 0.1667, 0.1161], ["N", 0.3333, 0.5, 0.1161], ["N", 0.5, 0.8333, 0.1161], ["N", 0.5, 0.3333, 0.1161], ["N", 0.6667, 0.6667, 0.1161], ["N", 0.8333, 1.0, 0.1161], ["N", 0.6667, 0.1667, 0.1161], ["N", 0.8333, 0.5, 0.1161], ["N", 0.0, 0.8333, 0.1161], ["N", 1.0, 0.3333, 0.1161], ["Ga", 0.1667, 0.6667, 0.155], ["Ga", 0.3333, 1.0, 0.155], ["Ga", 0.1667, 0.1667, 0.155], ["Ga", 0.3333, 0.5, 0.155], ["Ga", 0.5, 0.8333, 0.155], ["Ga", 0.5, 0.3333, 0.155], ["Ga", 0.6667, 0.6667, 0.155], ["Ga", 0.8333, 1.0, 0.155], ["Ga", 0.6667, 0.1667, 0.155], ["Ga", 0.8333, 0.5, 0.155], ["Ga", 0.0, 0.8333, 0.155], ["Ga", 1.0, 0.3333, 0.155], ["N", 0.0, 0.5, 0.1677], ["N", 0.1667, 0.8333, 0.1677], ["N", 0.0, 0.0, 0.1677], ["N", 0.1667, 0.3333, 0.1677], ["N", 0.3333, 0.6667, 0.1677], ["N", 0.3333, 0.1667, 0.1677], ["N", 0.5, 0.5, 0.1677], ["N", 0.6667, 0.8333, 0.1677], ["N", 0.5, 0.0, 0.1677], ["N", 0.6667, 0.3333, 0.1677], ["N", 0.8333, 0.6667, 0.1677], ["N", 0.8333, 0.1667, 0.1677], ["Ga", 0.0, 0.5, 0.2067], ["Ga", 0.1667, 0.8333, 0.2067], ["Ga", 0.0, 0.0, 0.2067], ["Ga", 0.1667, 0.3333, 0.2067], ["Ga", 0.3333, 0.6667, 0.2067], ["Ga", 0.3333, 0.1667, 0.2067], ["Ga", 0.5, 0.5, 0.2067], ["Ga", 0.6667, 0.8333, 0.2067], ["Ga", 0.5, 0.0, 0.2067], ["Ga", 0.6667, 0.3333, 0.2067], ["Ga", 0.8333, 0.6667, 0.2067], ["Ga", 0.8333, 0.1667, 0.2067], ["N", 0.1667, 0.6667, 0.2194], ["N", 0.3333, 1.0, 0.2194], ["N", 0.1667, 0.1667, 0.2194], ["N", 0.3333, 0.5, 0.2194], ["N", 0.5, 0.8333, 0.2194], ["N", 0.5, 0.3333, 0.2194], ["N", 0.6667, 0.6667, 0.2194], ["N", 0.8333, 1.0, 0.2194], ["N", 0.6667, 0.1667, 0.2194], ["N", 0.8333, 0.5, 0.2194], ["N", 0.0, 0.8333, 0.2194], ["N", 1.0, 0.3333, 0.2194], ["H", 0.3333, 1.0, 0.2397], ["H", 0.1667, 0.1667, 0.2397], ["H", 0.3333, 0.5, 0.2397], ["H", 0.5, 0.8333, 0.2397], ["H", 0.6667, 0.6667, 0.2397], ["H", 0.6667, 0.1667, 0.2397], ["H", 0.8333, 0.5, 0.2397], ["H", 0.0, 0.8333, 0.2397], ["H", 1.0, 0.3333, 0.2397], ["O", 0.204, 0.3313, 0.5939], ["Y", 0.9066, 0.3294, 0.6731], ["O", 0.1783, 0.4052, 0.7797], ["O", 0.5737, 0.9975, 0.5952], ["O", 0.9853, 0.454, 0.9117], ["O", 0.6456, 0.3938, 0.9082], ["Y", 0.1717, 0.7757, 0.6345], ["Ca", 0.7256, 0.0339, 0.844], ["O", 0.7335, 0.5711, 0.6468], ["Ca", 0.8348, 0.7803, 0.62], ["O", 0.4163, 0.2691, 0.6472], ["O", 0.2157, 0.702, 0.8624], ["Ca", 0.3802, 0.9623, 0.8727], ["O", 0.1479, 0.1094, 0.6808], ["O", 0.3348, 0.667, 0.9642], ["O", 0.3132, 0.3568, 0.7252], ["O", 0.9284, 0.011, 0.8508], ["Ca", 0.5194, 0.1958, 0.9386], ["O", 0.7106, 0.8908, 0.6413], ["Y", 0.4252, 0.3698, 0.8918], ["Y", 0.2361, 0.3911, 0.8248], ["O", 0.7659, 0.0467, 0.7989], ["Y", 0.1434, 0.3759, 0.7359], ["Ca", 0.4103, 0.6562, 0.8706], ["O", 0.2693, 0.6354, 0.7365], ["Ca", 0.6421, 0.1701, 0.7194], ["Y", 0.4998, 0.6439, 0.9385], ["O", 0.4449, 0.9202, 0.7043], ["Y", 0.1534, 0.4899, 0.9378], ["O", 0.932, 0.0481, 0.9201], ["O", 0.4272, 0.7419, 0.6602], ["Ca", 0.3487, 0.8951, 0.7453], ["O", 0.0222, 0.5383, 0.6436], ["O", 0.2103, 0.2937, 0.9072], ["O", 0.0802, 0.3607, 0.8545], ["O", 0.5103, 0.0219, 0.91], ["O", 0.6284, 0.3438, 0.5945], ["O", 0.9454, 0.993, 0.5954], ["O", 0.0265, 0.8518, 0.6453], ["O", 0.3329, 0.6511, 0.9138], ["Y", 0.9994, 0.1701, 0.8809], ["Y", 0.2758, 0.006, 0.6865], ["Ca", 0.8177, 0.0923, 0.6155], ["O", 0.0224, 0.9701, 0.9657], ["Y", 0.0276, 0.5122, 0.8704], ["O", 0.9024, 0.7042, 0.9118], ["Y", 0.8446, 0.5096, 0.9363], ["O", 0.2001, 0.1873, 0.812], ["Ca", 0.1459, 0.0549, 0.6203], ["O", 0.7976, 0.4167, 0.697], ["O", 0.8526, 0.8119, 0.7081], ["O", 0.3368, 0.1719, 0.5946], ["O", 0.767, 0.1108, 0.6883], ["O", 0.1786, 0.8759, 0.5972], ["Ca", 0.3792, 0.21, 0.7409], ["Ca", 0.4981, 0.1406, 0.6187], ["O", 0.2122, 0.9871, 0.7313], ["O", 0.9866, 0.2313, 0.6428], ["Y", 0.326, 0.7952, 0.8246], ["Ca", 0.3623, 0.8476, 0.9369], ["O", 0.5297, 0.5061, 0.6896], ["Ca", 0.641, 0.6366, 0.7245], ["O", 0.9502, 0.402, 0.5926], ["Y", 0.866, 0.8346, 0.9381], ["O", 0.8217, 0.6569, 0.9641], ["O", 0.7086, 0.265, 0.6451], ["O", 0.124, 0.3166, 0.9647], ["O", 0.4653, 0.4747, 0.9619], ["Ca", 0.5632, 0.6413, 0.6568], ["O", 0.2752, 0.6498, 0.5977], ["Y", 0.272, 0.6694, 0.6936], ["O", 0.9503, 0.9204, 0.7805], ["Y", 0.1365, 0.437, 0.622], ["O", 0.5341, 0.5994, 0.5931], ["O", 0.3561, 0.614, 0.8179], ["O", 0.5624, 0.6124, 0.8988], ["Y", 0.416, 0.383, 0.6121], ["O", 0.4704, 0.1993, 0.7008], ["O", 0.4271, 0.1876, 0.8777], ["Ca", 0.7503, 0.6053, 0.881], ["O", 0.5943, 0.164, 0.8358], ["O", 0.0037, 0.15, 0.7419], ["O", 0.5202, 0.1315, 0.7562], ["O", 0.6753, 0.8337, 0.9583], ["O", 0.8674, 0.6457, 0.5929], ["Y", 0.2917, 0.337, 0.6805], ["O", 0.8222, 0.4739, 0.8604], ["Ca", 0.4886, 0.7718, 0.6133], ["Y", 0.1459, 0.1645, 0.9427], ["Y", 0.3727, 0.6279, 0.7739], ["O", 0.3738, 0.9682, 0.6486], ["O", 0.5212, 0.0113, 0.963], ["Y", 0.5596, 0.9647, 0.668], ["O", 0.707, 0.3289, 0.9632], ["Ca", 0.718, 0.0554, 0.9246], ["O", 0.4138, 0.8426, 0.7837], ["O", 0.0241, 0.5395, 0.9638], ["Y", 0.0058, 0.9583, 0.7382], ["O", 0.3334, 0.4678, 0.6422], ["O", 0.2685, 0.9603, 0.8316], ["Ca", 0.5849, 0.0785, 0.7937], ["O", 0.5047, 0.8686, 0.8506], ["O", 0.1339, 0.4258, 0.6918], ["O", 0.1541, 0.7657, 0.6833], ["O", 0.7951, 0.1615, 0.8837], ["O", 0.323, 0.1508, 0.9606], ["Ca", 0.727, 0.837, 0.7903], ["Y", 0.6688, 0.2644, 0.8745], ["Ca", 0.9215, 0.6787, 0.6799], ["O", 0.4042, 0.4145, 0.8519], ["Ca", 0.9119, 0.0186, 0.6759], ["O", 0.5806, 0.6739, 0.7632], ["Y", 0.609, 0.3681, 0.673], ["Ca", 0.3973, 0.1979, 0.8333], ["Y", 0.8199, 0.4649, 0.6183], ["Ca", 0.0705, 0.9677, 0.8228], ["Ca", 0.9965, 0.1565, 0.7868]]}, "definitions": "The barrier for holes is the channel's valence edge less the insulator's, and that for electrons is the insulator's conduction edge less the channel's. By our own rule, the glass's valence edge passes over one filled level for every 20 anions, which in oxides usually puts it 0.2 to 0.7 eV under the highest, and with nitrogen can put it further. Its conduction edge passes over up to as many empty levels that are spread over fewer than ten atoms.", "run_times": ["r²SCAN and HSE06 on the channel's crystal (4 atoms): 11 s on 16 vCPUs (Intel Xeon).", "melt, quench and vibrations of the glass with PET-MAD, 6 runs (108 atoms): 1,524 to 2,472 s each on 4 vCPUs (AMD EPYC).", "r²SCAN relaxation of the glass in the DFT code, 6 runs (108 atoms): 68 to 1,044 s each on 16 vCPUs (AMD EPYC, Intel Xeon).", "levels of the glass in the DFT code, once with HSE06 and twice with dielectric-dependent PBE0, 6 runs (108 atoms): 237 to 652 s each on 16 vCPUs (AMD EPYC, Intel Xeon).", "melt and quench of the insulator on the channel with PET-MAD, 10 runs (285 atoms): 1,079 to 2,873 s each on 16 vCPUs (AMD EPYC, Intel Xeon).", "r²SCAN relaxation of the stack in the DFT code, 10 runs (375 atoms): 447 to 1,017 s each on 16 vCPUs (AMD EPYC, Intel Xeon)."]}